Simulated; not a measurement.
{"formula": "Mn5S6", "space_group": "P-31c", "property": "band gap", "method": {"name": "HSE06, without phonons or spin–orbit coupling", "program": "dft", "known_error": "In our tests HSE06 left no gap in two magnets that are measured to have one of about 1 eV or more."}, "notes": ["The calculation keeps the crystal's symmetry, so it could miss a gap that needs orbitals or charges to order, or atoms to pair.", "The remaining notes are on the crystal's structure and ground state.", "Without a U, r²SCAN can turn an insulating sulfide or selenide with moments into a metal, as r²SCAN did GaV₄S₈ in our tests, though most such metals had no gap in HSE06 either.", "r²SCAN can give a metal moments that are too large, or that the real one lacks, and can choose the wrong order.", "r²SCAN's large moments on Mn made several metals' volumes over 5% too large in our tests."], "caution": "The crystal's structure or ground state is in some doubt; see the notes after the results.", "values": {"band_gap_eV": 0.0}, "structure": {"cell": {"a": 6.178, "c": 11.762}, "sites": [["Mn", "2a", 0, 0, 0.25], ["Mn", "2b", 0, 0, 0], ["Mn", "2c", "1/3", "2/3", 0.25], ["Mn", "4f", "1/3", "2/3", 0.5136], ["S", "12i", 0.0133, 0.3362, 0.1215]], "relaxed_in": "r²SCAN", "starting_structure": "a guess, made by putting other elements into another crystal's structure, and relaxing or resizing it with learned potentials"}, "ground_state": {"method": "r²SCAN", "program": "dft", "energy_above_hull_meV_per_atom": 43, "band_gap_eV": 0.0, "magnetic_order": "antiferromagnetic", "kind_of_order_is_decided_in_this_method": false}, "notes_on_the_results": {"notes": ["The remaining notes are on the crystal's structure and ground state.", "The magnetic order is undecided, since the lowest states are too close to rank with confidence.", "The magnetic order is in doubt, since the runs that ranked the orders may have filled the orbitals differently.", "In its magnetic order, a distortion strains the crystal by up to 1.9% and shifts atoms by up to 0.07 Å, which is averaged out in the structure that is given."]}, "run_times": {"this_property": ["HSE06 single point with band energies, 2 runs (44 atoms, 12 k-points, bands at 14 k-points, spin-polarised): 4.2 to 4.9 min each on 32 vCPUs (Intel Xeon).", "PBEsol+U single point, 2 runs (44 atoms, 4 k-points, spin-polarised): 17 to 18 s each on 4 vCPUs (Intel Xeon).", "PBEsol+U search for the lowest filling of the orbitals (44 atoms, 4 k-points, spin-polarised, light settings): 79 s on 4 vCPUs (Intel Xeon).", "Together these used 5.0 vCPU-hours."]}}